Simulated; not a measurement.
{"formula": "Zr9C4O2", "space_group": "P-3c1", "property": "orbital make-up of the electronic states", "method": {"name": "r²SCAN, with Löwdin's projections of the states", "program": "our DFT code", "known_error": "In our tests on 61 crystals, our DFT code and VASP agreed within 0.05 eV on a centre and 1 point on a share nine times in ten, but another choice of orbitals often changes a share by 10 to 60% of itself, and typically moves a centre by 0.1 eV, or by 0.3 for an early metal's d and 0.7 for a metal's p."}, "notes": ["Our DFT code projects the states on free atoms' orbitals, made orthogonal by Löwdin's method, and our own script averages over energy, so counts and shares are approximate."], "caution": "The crystal's structure or ground state is in some doubt; see the notes after the results.", "values": {"filled_shells": null, "shares_at_the_fermi_level_percent": null}, "structure": {"cell": {"a": 5.72, "c": 15.966}, "sites": [["Zr", "6f", 0.3272, 0, 0.25], ["Zr", "12g", 0.0089, 0.3422, 0.5825], ["C", "4d", "1/3", "2/3", 0.1737], ["C", "4d", "1/3", "2/3", 0.4949], ["O", "4c", 0, 0, 0.1646]], "relaxed_in": "r²SCAN", "starting_structure": "a calculated one from the Alexandria database"}, "ground_state": {"method": "r²SCAN", "program": "our DFT code", "energy_above_hull_meV_per_atom": 106, "magnetic_order": "ferromagnetic", "kind_of_order_is_decided_in_this_method": false}, "notes_on_the_results": {"notes": ["A run for this analysis departs from the ground state's: a moment differs by 0.19 μB. So one of the two isn't converged, or they are in different states. For that reason its figures, which follow, don't count as the crystal's values. Filled states per atom, of the shells that this analysis covers, with their centre, and in brackets their mean energies around the 10% and the 90% mark: Zr 4d, 2.9 electrons at −2.30 eV (−7.27 to −0.30); C 2p, 3.3 electrons at −3.10 eV (−4.25 to −1.73); O 2p, 4.9 electrons at −6.55 eV (−7.16 to −5.00). Energies are from the Fermi level, and states are counted down to −12 eV. A shell may have gaps between its marks, and a little weight in a distant band can pull either one far out.", "A run for this analysis departs from the ground state's: a moment differs by 0.19 μB. So one of the two isn't converged, or they are in different states. For that reason its figures, which follow, don't count as the crystal's values. States at the Fermi level, per eV and per atom of each element: Zr 4d 0.973, C 2p 0.183 and O 2p 0.088. So the states there are 82% Zr 4d, 7% C 2p, 2% O 2p and 10% in other orbitals. All the states, of both spins, per eV and atom: 0.713 at the Fermi level. Below it they average 0.731 over 0.3 eV and 0.635 over 1.5 eV, and above it 0.495 and 0.382. Within 1.5 eV of the Fermi level, and averaged over about 0.1 eV, that density is highest (0.88) at −0.90 eV, and stays above half of that from −1.43 to +0.18 eV. It is lowest (0.22) at +1.45 eV.", "The remaining notes are on the crystal's structure and ground state.", "The magnetic order is undecided, since the lowest states are too close to rank with confidence. DFT often gives a metal weak moments that the real one lacks, so this one's may not be real."]}, "run_times": {"this_property": ["Our DFT code, r²SCAN single point with density of states, 2 runs (30 atoms, 845-point k-mesh for the density of states, spin-polarised): 2.3 min (147 k-points) and 2.8 min (484 k-points) on 16 vCPUs (AMD EPYC)."]}}